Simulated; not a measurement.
{"formula": "Sr2FeAlO6", "space_group": "Fm-3m", "property": "electric field gradients and quadrupole couplings", "method": {"name": "r²SCAN+U (U = 2.5 eV on Fe)", "program": "dft", "known_error": "In our tests on 74 crystals, none a known magnet or with a U, 83 quadrupole couplings lay typically 10% from the measured ones, but small ones can be far off, and in four salts with nearly degenerate d orbitals Fe's Mössbauer splittings were mostly 1.6 to 3 times too large."}, "notes": ["The gradients are for atoms at rest. Vzz is the tensor's principal value of largest size. A coupling is the size of eQVzz/h, for the isotope's tabulated quadrupole moment Q (Stone, IAEA, INDC(NDS)-0833, 2021).", "The gradients are those of the magnetic state, whose order, uneven filling of the orbitals or slight distortion can give a site a gradient or an asymmetry that the structure's symmetry forbids. Where it makes a site's atoms differ, the largest is given. An NQR line leaves out the hyperfine field of that order, which would split it.", "The remaining notes are on the crystal's structure and ground state.", "r²SCAN+U can choose the wrong magnetic order, or give one to a crystal that really has none."], "caution": "Some of these results are doubtful; see the notes after them.", "structure": {"cell": {"a": 7.562}, "sites": [["Sr", "8c", 0.25, 0.25, 0.25], ["Fe", "4a", 0, 0, 0], ["Al", "4b", 0.5, 0.5, 0.5], ["O", "24e", 0.2474, 0, 0]], "relaxed_in": "r²SCAN+U (U = 2.5 eV on Fe)", "starting_structure": "a calculated one from the Alexandria database"}, "values": {"sites": {"Sr": {"Vzz_1e21_V_per_m2": 0.02}, "Fe": {"Vzz_1e21_V_per_m2": -0.1, "asymmetry": 0.0}, "Al": {"Vzz_1e21_V_per_m2": -0.01}, "O": {"Vzz_1e21_V_per_m2": 11.9, "asymmetry": 0.0, "Vzz_axis": "along ⟨100⟩ (along its bonds to Al and Fe)", "isotope": "17O", "quadrupole_coupling_size_MHz": 7.38, "highest_NQR_line_MHz": 2.21}}}, "ground_state": {"method": "r²SCAN+U", "program": "dft", "energy_above_hull_meV_per_atom": 59, "magnetic_order": "antiferromagnetic"}, "notes_on_the_results": {"notes": ["Among the atoms of O, Vzz lies along 3 different directions.", "By Löwdin's projections, O's p orbital along the axis of Vzz holds 1.49 electrons, and the two across it 1.75 each on average. These counts move charge from anions to cations, so they compare only between sites with like neighbours, and to about 0.03 electron. In our tests such counts followed large changes of a gradient, but not always those of about 10%.", "At Sr, Fe and Al, a coarser mesh of k-points may change the gradient by up to a quarter, or by 0.04 × 10²¹ V/m² where it is small.", "At Sr the asymmetry comes out as 0.00, and 87Sr's coupling and highest NQR line as 0.136 and 0.023 MHz. Only Vzz is given as a value, and it shows only that the gradient is near zero, since in a metal so small a one may be mostly the k-mesh's noise.", "At Al the asymmetry comes out as 0.00, and 27Al's coupling and highest NQR line as 0.022 and 0.007 MHz. Only Vzz is given as a value, and it shows only that the gradient is near zero, since in a metal so small a one may be mostly the k-mesh's noise.", "The remaining notes are on the crystal's structure and ground state.", "The electrons with a U may settle in several states, and this is the lowest that a search found in this cell.", "The crystal comes out as a metal with its U, which suits insulators: a U favours moments, and an order of charges or orbitals that would open a gap can be missed."]}, "run_times": {"this_property": ["r²SCAN+U single point with electric field gradients, 2 runs (20 atoms, spin-polarised): 20 s (392 k-points) and 51 s (864 k-points) on 16 vCPUs (Intel Xeon).", "r²SCAN+U single point (20 atoms, 512 k-points, spin-polarised): 12 s on 16 vCPUs (AMD EPYC).", "Together these used 22 vCPU-minutes."]}}